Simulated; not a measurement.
{"formula": "Ba2InGaO5", "space_group": "Imma", "property": "large polarons", "method": {"name": "r²SCAN, by Fröhlich's model and Feynman's solution of it, from the band masses, the Born charges and the vibrations at Γ", "program": "dft", "known_error": "In our tests on six simple semiconductors and halides, the electrons' coupling lay within 20% of the value that follows from measurements in five (listed by Devreese, arXiv:cond-mat/0004497) and was half of it in CuCl (whose measured phonon we took from memory), and holes, edges of d or f bands and compounds of Pb, Bi or Po weren't tested."}, "notes": ["Spin–orbit coupling is left out. Where an edge is made of the levels of In, other than s levels, it can change that carrier's mass severalfold, and the other values change with the mass.", "Masses are in electron masses, at the polar phonons' energy from each band edge, and α is the Fröhlich coupling. The model leaves out short-range forces, which can trap a carrier whatever its α.", "Here k is in the reciprocal vectors of the cell that is given.", "The remaining notes are on the crystal's structure and ground state.", "The gap of an oxide of Zn, Cd, In or tetravalent Sn in r²SCAN is often half the real one."], "structure": {"cell": {"a": 5.939, "b": 15.535, "c": 6.136}, "sites": [["Ba", "8h", 0, 0.1191, 0.5057], ["In", "4a", 0, 0, 0], ["Ga", "4e", 0, 0.25, 0.0651], ["O", "4c", 0.25, 0.25, 0.25], ["O", "8g", 0.25, 0.0113, 0.25], ["O", "8h", 0, 0.1459, 0.9296]], "relaxed_in": "r²SCAN", "starting_structure": "a calculated one from the Materials Project"}, "values": {"electron_frohlich_coupling": 1.72, "electron_polaron_binding_meV": 90, "electron_polaron_mass_m_e": 0.4, "hole_frohlich_coupling": null, "hole_polaron_binding_meV": null, "hole_polaron_mass_m_e": null, "mean_longitudinal_polar_phonon_meV": 51}, "ground_state": {"method": "r²SCAN", "program": "dft", "energy_above_hull_meV_per_atom": 0, "magnetic_order": "none"}, "notes_on_the_results": {"notes": ["ε∞ is 3.96 and ε₀ is 16.5, and 1/ε∞ − 1/ε₀, as a mean over directions, is 0.192. The longitudinal polar modes that screen most lie between 22 and 89 meV. One mean stands for them only roughly.", "Electrons, at Γ: the conductivity mass is 0.29, and α uses ⟨√m⟩² = 0.29. Summed over the polar modes, α is 1.72, and with a mean phonon of 51 meV the length √(ħ/2mω) is 16.2 Å. The polaron is bound by 89.6 meV, and its mass is 0.40.", "Holes, at the zone-boundary point k = (0, 1, 0): by our interpolation, one of their bands is flat, or curves the other way, in some direction, so no mass is given, and the model isn't applied.", "Each band within 0.12 eV of an edge is calculated out to 0.4 Å⁻¹ from it, and interpolated smoothly between the calculated directions. The conductivity mass is from the carriers' mean squared speed in those bands, by Boltzmann's weights. Their kT is set to two fifths of the phonons' energy, so that a parabolic band's current would be carried at that energy.", "For the coupling and the range of masses, a band is taken as a parabola in each direction, which understates α and the polaron's mass where it flattens further out. Where it doesn't reach the phonons' energy, the parabola is fitted where it comes nearest to that, and is rough. In the coupling, a split-off band counts by its Boltzmann factor at 300 K, or is left out if it's over 0.04 eV away and flat in some direction. A polaron's mass is the conductivity mass times the factor that Feynman's whole solution gives for the ellipsoid that best fits its band.", "The remaining notes are on the crystal's structure and ground state.", "The crystal's relaxation began in space group Ima2 with 18 atoms in the primitive cell, and ended within 0.03 Å of the higher symmetry of space group Imma."]}, "run_times": {"this_property": ["r²SCAN DFPT Γ-point phonons, permittivity and Born charges with their ground state (18 atoms, 64 k-points, 64-point k-mesh for the density and further k-points of its own for the field's response): 2.1 min on 16 vCPUs (Intel Xeon).", "r²SCAN single point with band energies, 2 runs (18 atoms, 32 k-points, bands at 56 k-points): 16 s each on 16 vCPUs (AMD EPYC).", "r²SCAN single point with band energies (18 atoms, 32 k-points, bands at 169 k-points): 1.7 min on 4 vCPUs (Intel Xeon).", "Together these used 49 vCPU-minutes."]}}